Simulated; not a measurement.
{"formula": "CsPrZnTe3", "space_group": "Cmcm", "property": "band gap", "method": {"name": "HSE06, without phonons or spin–orbit coupling, but for the values that name the coupling", "program": "our DFT code", "known_error": "In our tests on six semiconductors with 4f electrons in the core, HSE06's gap was narrower than the measured one, mostly an edge of absorption, by 0.35 eV on average and by up to 0.6."}, "notes": ["Real 4f levels can lie within the gap, and absorb light below it.", "Coordinates of k are in the reciprocal axes of the conventional cell.", "The remaining notes are on the crystal's structure and ground state.", "Pr is calculated as trivalent, with its 4f electrons held in the core, so their moment and levels are left out. Its PAW file is pslibrary's, regenerated with an added f projector that was set by agreement with VASP.", "The ground state's values with spin–orbit coupling are our DFT code's without it, plus the changes that VASP finds in r²SCAN, since our DFT code can't add it with our PAW files that hold 4f electrons in the core."], "caution": "The crystal's structure or ground state is in some doubt; see the notes after the results.", "values": {"band_gap_eV": 2.01, "gap_type": "indirect", "valence_top_at": "Γ", "conduction_bottom_at": "zone-boundary point k = (0, 1, 0)", "least_direct_gap_eV": 2.06, "least_direct_gap_at": "Γ", "band_gap_with_spin_orbit_eV": 1.79, "least_direct_gap_with_spin_orbit_eV": 1.84}, "measured": ["Measured: band gap 2.12 eV (orthorhombic, approximate)."], "structure": {"cell": {"a": 4.498, "b": 16.671, "c": 12.006}, "sites": [["Cs", "4c", 0, 0.2576, 0.25], ["Pr", "4a", 0, 0, 0], ["Zn", "4c", 0, 0.5409, 0.25], ["Te", "4c", 0, 0.9417, 0.25], ["Te", "8f", 0, 0.3729, 0.565]], "relaxed_in": "r²SCAN+rVV10", "starting_structure": "a measured one from the Crystallography Open Database"}, "ground_state": {"method": "r²SCAN+rVV10", "program": "our DFT code", "energy_above_hull_meV_per_atom": 0, "band_gap_eV": 1.63, "band_gap_with_spin_orbit_eV": 1.41, "magnetic_order_without_4f_moments": "none"}, "notes_on_the_results": {"notes": ["The gap with spin–orbit coupling is HSE06's, less the 0.22 eV that the coupling takes from the gap in VASP's r²SCAN on this structure. That is only an estimate, and may be too wide, since VASP's band edges weren't searched for. The least direct gap with it is estimated in the same way. The coupling can't be added in our DFT code, since our PAW files with 4f electrons in the core are only scalar-relativistic.", "The remaining notes are on the crystal's structure and ground state.", "The ground state's band edges weren't searched for again with spin–orbit coupling, so its gap with that may be too wide."]}, "run_times": {"this_property": ["Our DFT code, HSE06 single point with band energies (12 atoms, 24 k-points, bands at 3 k-points): 3.0 min on 16 vCPUs (AMD EPYC)."]}}